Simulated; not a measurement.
{"formula": "Cs4SnSiSe6", "space_group": "Cm", "property": "electric field gradients and quadrupole couplings", "method": {"name": "r²SCAN+rVV10", "program": "dft", "known_error": "In our tests on 74 crystals, 83 quadrupole couplings of various elements lay typically 10% from the measured ones, and within 25% four times in five, though small ones can be far off."}, "notes": ["The gradients are for atoms at rest. Vzz is the tensor's principal value of largest size. A coupling is the size of eQVzz/h, for the isotope's tabulated quadrupole moment Q (Stone, IAEA, INDC(NDS)-0833, 2021). A site's number counts its element's sites in the structure's order.", "Spin–orbit coupling is left out, which can move the gradients at and beside Sn. In our tests it moved some heavy elements' by next to nothing, and Bi's in Bi₂Se₃ by over half.", "The remaining notes are on the crystal's structure and ground state.", "The gap in r²SCAN+rVV10 is typically 20 to 30% too narrow, by our tests."], "caution": "Some of these results are doubtful; see the notes after them.", "values": {"sites": {"Cs1": {"Vzz_1e21_V_per_m2": 6.25, "asymmetry": 0.06, "Vzz_axis": "at 37° to its shortest bond (to Se)", "isotope": "133Cs", "quadrupole_coupling_size_MHz": 0.519, "highest_NQR_line_MHz": 0.111}, "Cs2": {"Vzz_1e21_V_per_m2": 8.08, "asymmetry": 0.26, "Vzz_axis": "at 48° to its shortest bond (to Se)", "isotope": "133Cs", "quadrupole_coupling_size_MHz": 0.67, "highest_NQR_line_MHz": 0.143}, "Cs3": {"Vzz_1e21_V_per_m2": 6.61, "asymmetry": 0.02, "Vzz_axis": "at 48° to its shortest bond (to Se)", "isotope": "133Cs", "quadrupole_coupling_size_MHz": 0.548, "highest_NQR_line_MHz": 0.117}, "Cs4": {"Vzz_1e21_V_per_m2": 4.74, "asymmetry": 0.33, "Vzz_axis": "at 61° to its shortest bond (to Se)", "isotope": "133Cs", "quadrupole_coupling_size_MHz": 0.393, "highest_NQR_line_MHz": 0.083}, "Sn": {"Vzz_1e21_V_per_m2": -12.3, "asymmetry": 0.83}, "Si": {"Vzz_1e21_V_per_m2": -3.31, "asymmetry": 0.75}, "Se1": {"Vzz_1e21_V_per_m2": 29.3, "asymmetry": 0.16}, "Se2": {"Vzz_1e21_V_per_m2": 30.6, "asymmetry": 0.13}, "Se3": {"Vzz_1e21_V_per_m2": 39.2, "asymmetry": 0.11}, "Se4": {"Vzz_1e21_V_per_m2": 37.4, "asymmetry": 0.17}, "Se5": {"Vzz_1e21_V_per_m2": -29.3, "asymmetry": 0.51}}}, "structure": {"cell": {"a": 14.231, "b": 7.406, "c": 10.339, "beta": 123.69}, "sites": [["Cs", "2a", 0, 0, 0], ["Cs", "2a", 0.1706, 0, 0.7276], ["Cs", "2a", 0.3831, 0, 0.54], ["Cs", "2a", 0.7785, 0, 0.1823], ["Sn", "2a", 0.6964, 0, 0.5479], ["Si", "2a", 0.4622, 0, 0.1805], ["Se", "2a", 0.29, 0, 0.1349], ["Se", "2a", 0.4728, 0, 0.974], ["Se", "2a", 0.6881, 0, 0.7797], ["Se", "2a", 0.885, 0, 0.5901], ["Se", "4b", 0.0663, 0.2552, 0.3476]], "relaxed_in": "r²SCAN+rVV10", "starting_structure": "a calculated one from the Open Quantum Materials Database"}, "ground_state": {"method": "r²SCAN+rVV10", "program": "dft", "energy_above_hull_meV_per_atom": 4, "magnetic_order": "none"}, "notes_on_the_results": {"notes": ["Where the asymmetry is near 1, Vzz's sign and axis say little.", "The remaining notes are on the crystal's structure and ground state.", "The crystal's relaxation began in space group P1 with 12 atoms in the primitive cell, and ended within 0.03 Å of the higher symmetry of space group Cm."]}, "run_times": {"this_property": ["r²SCAN+rVV10 single point with electric field gradients (12 atoms, 100 k-points): 38 s on 16 vCPUs (Intel Xeon)."]}}